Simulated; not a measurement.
{"material": "amorphous SiO₂/largely crystalline HfO₂ with an oxide layer of 75% Y and 25% La", "family": "dipole layers between amorphous silica and largely crystalline hafnia", "design": {"dopant": "Y", "codopant": "La", "share": 25}, "added_cations_1e14_per_cm2": {"La": 1.81, "Y": 5.44}, "method": "Learned potentials made this structure. NEP89 quenched the two films, and PET-MAD relaxed them, and then, with every mass set to 25 u, melted the middle of the stack at 5000 K, held it at 3200 K for 4.5 ps, cooled it to 1400 K in 9 ps and then to 100 K, and relaxed it. r²SCAN at 500 eV (PAW, Γ point, dipole correction) then relaxed it for up to 12 steps, towards 0.12 eV/Å. Atoms tagged 0 stayed where the potentials put them, and those tagged 2 moved as one body. The undoped stacks' and crystalline oxides' values were calculated beforehand in the DFT code, with the same PAW files. A threshold shift is the vacuum step of a blank, which is the same stack with a layer of HfO₂, less this stack's.", "check_against_measurements": "This method missed its check: for six elements, differences between mean shifts were 0.32 V off, where 0.25 was allowed and predicting no change gives 0.44. That supports a large change's direction, and not its size. The other quantities are unchecked. Measured with Y alone, in other stacks: −0.14 V for 0.1 nm of its oxide, and −0.22 V for 0.7 nm (Zheng et al., IEEE Transactions on Electron Devices, 2022).", "limits": "There is no silicon channel, gate metal or fixed charge, and the layer was put at the interface by hand. The potentials have no explicit long-range electrostatics. PET-MAD's energies favour large dipoles more than r²SCAN's do, so it probably exaggerates differences between layers. The slab's free faces can set its gap. The melt's height is fixed by an assumed volume for each oxide, which the added thickness mostly repeats.", "note": "This is one small glass. Its step scatters from glass to glass by 0.6 to 1.2 V, depending on the layer, so only the mean of many is a prediction. A state's shares are as the DFT code divides it among the atoms, and another division would give other shares.", "zero_of_the_shifts": "The blank only adds HfO₂ to HfO₂, which should shift nothing, yet its vacuum step lies 0.26 ± 0.05 V from that of the stack with no layer, for an unknown cause. So the zero of these shifts is unsure by about that much, and those from the blank were mostly more negative than the measured ones.", "threshold_shift_of_all_cells_V": {"mean": -0.357, "standard_error": 0.072, "cells": 128, "mean_from_the_stack_with_no_layer": -0.092}, "r2SCAN": {"vacuum_step_hafnia_less_silica_eV": -0.493, "slab_gap_eV": 4.072, "highest_filled_state_shares": {"O": 0.94, "Si": 0.01, "Hf": 0.01, "La": 0.0, "Y": 0.03}, "lowest_empty_state_shares": {"O": 0.04, "Si": 0.0, "Hf": 0.0, "La": 0.95, "Y": 0.0}, "threshold_shift_V": -1.298, "largest_force_left_eV_per_angstrom": 0.283, "dopants": {"La": {"effective_coordination_number": 3.16, "oxygen_bond_angstrom": 2.295, "share_of_its_oxygens_on_Si": 0.5, "share_of_its_oxygens_on_Hf": 0.33}, "Y": {"effective_coordination_number": 5.08, "oxygen_bond_angstrom": 2.244, "share_of_its_oxygens_on_Si": 0.33, "share_of_its_oxygens_on_Hf": 0.52}}, "Si_O_Si_bridges": 42, "oxygens_on_one_Si": 12, "O_O_bonds": 0}, "structure_from_the_learned_potentials": {"cell_angstrom": [10.5, 10.5, 29.0], "elements": "O O Si O Si O Si O O O O Si O Si O O Si O O O O O O Si O O O O Si O O O Si Si Si O O Si O O Si O Si O O Si Si O O Si O Si Si O Si Si O O O O O O O O O O O Si O O Si Si Hf O O Hf O Hf Hf O O O O O O Hf O Hf O O O O O Hf Hf O Hf Hf O O Hf Hf O O Hf Hf Hf O O Hf O Hf O O O O O O Hf Hf O O O Hf O Hf O O O O O O O O O O O O Hf O O O Hf Hf La O O O O Y O O La Y O O Y Y Y Y O O O O", "tags": "11100011000100101010111111001111011110100100110001010000101110011011010122222211221222221121222212211121121121211122221212121121112111112112112111111111111111111111", "positions_angstrom": [[2.789, 9.599, 16.699], [1.911, 6.623, 11.972], [1.532, 6.024, 10.512], [10.055, 2.446, 8.816], [4.059, 4.326, 5.866], [10.076, 6.903, 7.658], [2.252, 5.97, 13.531], [6.99, 3.0, 10.417], [9.13, 8.247, 5.779], [6.52, 6.773, 7.621], [8.006, 0.011, 5.711], [4.638, 9.376, 10.432], [5.602, 4.932, 5.8], [1.937, 6.441, 5.558], [1.198, 7.402, 9.631], [5.473, 0.71, 6.448], [9.162, 5.33, 11.039], [7.048, 4.171, 7.853], [3.18, 8.95, 10.934], [9.766, 10.467, 7.564], [9.656, 0.489, 10.065], [5.361, 8.248, 9.503], [4.431, 0.334, 9.701], [3.255, 1.339, 9.311], [5.259, 4.826, 9.495], [9.22, 6.831, 11.713], [3.003, 5.303, 5.02], [2.064, 6.485, 7.183], [7.924, 0.036, 13.12], [6.323, 3.783, 12.917], [2.713, 5.3, 9.743], [0.868, 10.064, 13.58], [3.913, 1.186, 6.292], [7.906, 7.856, 11.52], [6.8, 4.294, 9.451], [5.559, 9.78, 11.702], [8.404, 9.315, 12.139], [9.46, 9.825, 6.074], [7.959, 5.34, 9.94], [7.665, 1.368, 7.906], [1.809, 9.397, 5.815], [7.891, 8.017, 9.863], [6.841, 5.403, 6.797], [6.835, 9.361, 7.824], [6.689, 7.153, 12.244], [0.328, 1.7, 10.113], [6.793, 7.977, 8.68], [0.389, 10.054, 5.29], [3.007, 0.001, 5.583], [5.1, 10.306, 13.19], [3.948, 2.685, 5.574], [3.784, 4.37, 8.981], [1.074, 7.456, 8.019], [0.328, 6.162, 5.253], [9.141, 1.09, 8.58], [9.542, 6.713, 6.131], [0.854, 4.753, 16.599], [3.537, 4.511, 7.347], [3.541, 2.896, 9.621], [4.165, 9.175, 13.867], [0.186, 5.124, 10.501], [3.166, 1.264, 7.738], [1.465, 8.93, 7.378], [0.524, 2.403, 11.479], [0.864, 5.141, 13.759], [2.218, 7.992, 5.053], [7.884, 1.539, 12.446], [7.433, 3.067, 12.015], [8.254, 5.712, 6.018], [1.763, 0.896, 9.863], [6.946, 0.243, 6.954], [0.004, 10.476, 14.864], [9.899, 8.838, 23.543], [2.895, 2.341, 21.974], [8.144, 4.745, 23.969], [8.147, 0.931, 22.454], [9.893, 2.343, 21.971], [4.646, 0.931, 22.457], [5.04, 4.995, 17.121], [6.06, 1.016, 18.016], [2.895, 7.589, 21.958], [1.147, 9.983, 23.975], [0.027, 9.537, 16.161], [8.15, 9.987, 23.975], [9.897, 5.062, 22.155], [6.397, 8.84, 23.547], [6.395, 10.316, 22.165], [1.148, 6.176, 22.437], [4.714, 6.444, 20.363], [10.404, 1.387, 17.865], [4.643, 9.986, 23.98], [5.054, 8.836, 19.326], [9.902, 7.589, 21.955], [2.897, 3.594, 23.555], [6.396, 3.598, 23.551], [8.145, 2.301, 23.926], [1.305, 5.653, 18.278], [9.895, 3.595, 23.553], [9.898, 10.316, 22.159], [6.516, 6.317, 18.121], [6.422, 7.507, 19.848], [8.013, 4.845, 18.741], [4.648, 2.299, 23.931], [6.04, 3.861, 18.717], [4.367, 10.293, 18.075], [1.147, 0.93, 22.453], [9.766, 1.324, 19.729], [1.297, 6.571, 20.281], [1.147, 7.54, 23.913], [9.779, 7.738, 19.624], [1.147, 4.739, 23.971], [3.108, 7.614, 19.792], [3.703, 3.689, 16.653], [9.151, 3.56, 14.605], [6.397, 5.062, 22.149], [8.15, 7.547, 23.908], [6.392, 2.342, 21.97], [2.898, 5.059, 22.157], [2.762, 2.278, 19.83], [8.147, 6.18, 22.435], [0.765, 7.842, 18.145], [4.648, 4.743, 23.971], [8.003, 8.348, 18.761], [2.896, 8.838, 23.545], [9.768, 5.921, 18.567], [1.073, 9.85, 17.891], [1.142, 2.296, 23.928], [2.66, 9.463, 19.251], [7.942, 0.764, 20.357], [1.925, 3.857, 19.029], [6.399, 7.592, 21.956], [5.293, 9.273, 16.589], [1.186, 1.268, 20.386], [8.462, 2.965, 19.31], [2.803, 1.284, 18.079], [8.919, 0.107, 14.398], [4.65, 7.546, 23.908], [8.473, 4.366, 16.926], [6.464, 2.047, 19.622], [2.897, 10.314, 22.161], [7.893, 6.785, 15.105], [4.591, 1.364, 20.226], [4.647, 6.178, 22.436], [3.704, 8.281, 15.516], [1.153, 9.193, 11.572], [5.992, 4.255, 15.571], [3.696, 5.217, 13.511], [6.567, 10.236, 13.943], [0.198, 1.536, 15.304], [9.671, 5.483, 15.367], [2.306, 2.758, 14.532], [2.271, 7.198, 14.58], [8.435, 2.264, 16.177], [7.017, 7.977, 16.66], [4.555, 1.285, 13.274], [10.195, 9.764, 19.459], [6.168, 5.875, 13.932], [1.754, 2.724, 16.631], [4.354, 3.171, 14.313], [0.465, 2.974, 13.502], [8.098, 6.301, 20.363], [8.788, 4.07, 12.006], [3.198, 6.444, 18.093], [5.073, 6.749, 15.799]]}, "structure_after_r2SCAN": {"cell_angstrom": [10.5, 10.5, 29.0], "elements": "O O Si O Si O Si O O O O Si O Si O O Si O O O O O O Si O O O O Si O O O Si Si Si O O Si O O Si O Si O O Si Si O O Si O Si Si O Si Si O O O O O O O O O O O Si O O Si Si Hf O O Hf O Hf Hf O O O O O O Hf O Hf O O O O O Hf Hf O Hf Hf O O Hf Hf O O Hf Hf Hf O O Hf O Hf O O O O O O Hf Hf O O O Hf O Hf O O O O O O O O O O O O Hf O O O Hf Hf La O O O O Y O O La Y O O Y Y Y Y O O O O", "tags": "11100011000100101010111111001111011110100100110001010000101110011011010122222211221222221121222212211121121121211122221212121121112111112112112111111111111111111111", "positions_angstrom": [[2.817, 9.489, 16.597], [1.896, 6.61, 11.965], [1.503, 6.024, 10.505], [10.055, 2.446, 8.816], [4.059, 4.326, 5.866], [10.076, 6.903, 7.658], [2.257, 5.863, 13.476], [6.958, 2.945, 10.334], [9.13, 8.247, 5.779], [6.52, 6.773, 7.621], [8.006, 0.011, 5.711], [4.593, 9.346, 10.412], [5.602, 4.932, 5.8], [1.937, 6.441, 5.558], [1.177, 7.406, 9.63], [5.473, 0.71, 6.448], [9.137, 5.283, 11.021], [7.048, 4.171, 7.853], [3.108, 8.95, 10.862], [9.766, 10.467, 7.564], [9.664, 0.506, 10.076], [5.341, 8.247, 9.472], [4.429, 0.335, 9.723], [3.252, 1.334, 9.315], [5.239, 4.83, 9.493], [9.176, 6.768, 11.733], [3.003, 5.303, 5.02], [2.064, 6.485, 7.183], [7.842, -0.017, 13.113], [6.266, 3.67, 12.825], [2.681, 5.297, 9.73], [0.707, 10.458, 13.411], [3.913, 1.186, 6.292], [7.872, 7.799, 11.523], [6.772, 4.284, 9.438], [5.476, 9.666, 11.724], [8.366, 9.252, 12.158], [9.46, 9.825, 6.074], [7.924, 5.328, 9.934], [7.665, 1.368, 7.906], [1.809, 9.397, 5.815], [7.883, 8.004, 9.869], [6.841, 5.403, 6.797], [6.835, 9.361, 7.824], [6.638, 7.075, 12.19], [0.337, 1.734, 10.113], [6.793, 7.977, 8.68], [0.389, 10.054, 5.29], [3.007, 0.001, 5.583], [5.016, 10.117, 13.237], [3.948, 2.685, 5.574], [3.764, 4.372, 8.986], [1.074, 7.456, 8.019], [0.328, 6.162, 5.253], [9.141, 1.09, 8.58], [9.542, 6.713, 6.131], [0.817, 4.594, 16.619], [3.537, 4.511, 7.347], [3.536, 2.893, 9.621], [4.19, 8.909, 13.932], [0.152, 5.135, 10.458], [3.166, 1.264, 7.738], [1.465, 8.93, 7.378], [0.563, 2.524, 11.42], [0.88, 5.02, 13.662], [2.218, 7.992, 5.053], [7.818, 1.459, 12.376], [7.393, 2.983, 11.93], [8.254, 5.712, 6.018], [1.756, 0.896, 9.857], [6.946, 0.243, 6.954], [-0.109, 10.592, 14.799], [10.015, 8.8, 23.521], [3.011, 2.303, 21.952], [8.26, 4.707, 23.947], [8.264, 0.892, 22.432], [10.009, 2.305, 21.949], [4.762, 0.892, 22.435], [5.243, 4.754, 17.024], [6.151, 0.789, 17.955], [3.012, 7.55, 21.936], [1.263, 9.944, 23.953], [0.091, 9.435, 15.873], [8.266, 9.949, 23.953], [10.013, 5.023, 22.133], [6.514, 8.801, 23.525], [6.512, 10.277, 22.143], [1.265, 6.138, 22.415], [4.797, 6.344, 20.328], [10.837, 0.98, 17.847], [4.76, 9.948, 23.958], [5.076, 8.803, 19.429], [10.018, 7.551, 21.933], [3.014, 3.556, 23.534], [6.512, 3.559, 23.529], [8.261, 2.263, 23.904], [1.409, 5.516, 18.252], [10.011, 3.557, 23.531], [10.014, 10.277, 22.137], [6.494, 6.163, 18.159], [6.469, 7.42, 19.811], [8.149, 4.691, 18.771], [4.764, 2.261, 23.909], [6.188, 3.629, 18.597], [4.398, 10.151, 18.022], [1.263, 0.892, 22.431], [9.958, 1.033, 19.608], [1.401, 6.644, 20.195], [1.263, 7.502, 23.891], [9.838, 7.497, 19.611], [1.263, 4.701, 23.949], [3.231, 7.584, 19.787], [3.67, 3.799, 16.493], [9.094, 3.712, 14.522], [6.513, 5.024, 22.127], [8.266, 7.508, 23.886], [6.508, 2.303, 21.948], [3.015, 5.021, 22.135], [2.922, 2.176, 19.8], [8.264, 6.141, 22.413], [0.457, 7.525, 17.847], [4.764, 4.705, 23.949], [8.07, 8.15, 18.652], [3.013, 8.799, 23.523], [9.98, 5.472, 18.939], [1.03, 9.492, 17.684], [1.259, 2.258, 23.906], [2.627, 9.341, 19.075], [8.091, 0.685, 20.333], [2.156, 3.789, 19.001], [6.515, 7.554, 21.934], [5.312, 8.964, 16.639], [1.312, 1.2, 20.356], [8.621, 2.681, 18.874], [3.195, 1.351, 18.009], [8.796, 0.137, 14.403], [4.766, 7.507, 23.886], [8.432, 4.686, 16.882], [6.593, 1.825, 19.523], [3.013, 10.275, 22.14], [7.954, 6.715, 14.934], [4.739, 1.256, 20.242], [4.763, 6.14, 22.414], [3.735, 8.011, 15.603], [1.113, 9.234, 11.598], [6.129, 3.854, 15.506], [3.679, 5.092, 13.403], [6.502, 10.141, 13.932], [-0.001, 1.605, 15.389], [9.817, 5.558, 15.289], [2.25, 2.598, 14.53], [2.257, 7.007, 14.624], [8.158, 2.518, 16.073], [7.085, 7.726, 16.62], [4.397, 1.069, 13.332], [10.296, 9.505, 19.436], [6.285, 5.725, 13.842], [1.791, 2.579, 16.636], [4.271, 3.053, 14.21], [0.406, 2.862, 13.508], [8.145, 6.237, 20.339], [8.739, 3.987, 11.927], [3.165, 6.594, 17.99], [5.2, 6.465, 15.724]]}, "run_times": ["melt and quench of 2 cells with the learned potential PET-MAD, 64 runs (164 atoms): 2,254 to 5,238 s each on 4 vCPUs (AMD EPYC, Intel Xeon).", "r²SCAN relaxation, 128 runs (164 atoms): 128 to 759 s each on 16 vCPUs (AMD EPYC, Intel Xeon).", "HSE06 single point, 4 runs (164 atoms): 476 to 512 s each on 16 vCPUs (AMD EPYC)."]}